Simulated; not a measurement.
{"formula": "AgCuZnGeTe4", "space_group": "I-4", "property": "effective masses", "method": {"name": "HSE06 with spin–orbit coupling and without phonons, as the bare bands' conductivity masses, averaged over each edge's carriers at 300 K", "program": "dft"}, "notes": ["Coordinates of k are in the reciprocal axes of the conventional cell.", "The remaining notes are on the crystal's structure and ground state.", "r²SCAN+rVV10 puts Cu's and Ag's filled d levels too high, so such a compound's gap is typically 0.6 to 1.1 eV too narrow, and can close."], "caution": "Some of these results are doubtful; see the notes after them.", "structure": {"cell": {"a": 6.097, "c": 12.206}, "sites": [["Ag", "2a", 0, 0, 0], ["Cu", "2b", 0, 0, 0.5], ["Zn", "2c", 0, 0.5, 0.25], ["Ge", "2d", 0, 0.5, 0.75], ["Te", "8g", 0.2345, 0.2393, 0.6236]], "relaxed_in": "r²SCAN+rVV10", "starting_structure": "a calculated one from the Open Quantum Materials Database"}, "values": {"electron_mass_mₑ": 0.22, "electron_mass_in_the_lightest_direction_mₑ": 0.21, "electron_mass_in_the_heaviest_direction_mₑ": 0.24, "electron_density_of_states_mass_mₑ": 0.36, "effective_density_of_conduction_states_at_300_K_per_cm3": 5.4e+18, "hole_mass_mₑ": 0.44, "hole_mass_in_the_lightest_direction_mₑ": 0.42, "hole_mass_in_the_heaviest_direction_mₑ": 0.5, "hole_density_of_states_mass_mₑ": 0.29, "effective_density_of_valence_states_at_300_K_per_cm3": 3.9e+18}, "ground_state": {"method": "r²SCAN+rVV10", "program": "dft", "energy_above_hull_meV_per_atom": 25, "magnetic_order": "none"}, "notes_on_the_results": {"notes": ["Electrons at 300 K, from the DFT code's levels in HSE06, with spin–orbit coupling. The sums are on a k-mesh of 188,160 points, which is filled where there are carriers. HSE06's levels were found at 808 distinct points, and give a gap of 0.15 eV. Of the electrons, 5% lie in one valley at Γ and 95% in two valleys at the zone-boundary point k = (0.5, 0.5, 0), at the same level.", "Over all their valleys, the conductivity mass is 0.21 mₑ in the ab plane and 0.24 along c, with a harmonic mean of 0.22. The density-of-states mass is 0.36 mₑ, and so the complexity factor is 2.1, which is that mass over the conductivity mass's harmonic mean in all three directions, both unrounded, to the power 3/2. Among the calculated states within 0.1 eV of the edge and the valleys within 0.2 eV, the next band lies at least 1.47 eV higher at the same wavevector.", "HSE06 can misplace one valley against another by 0.1 eV. The assured values, the least that are left with any one moved that far, though none beyond 0.2 eV is moved towards the edge, are 0.060 mₑ for the density-of-states mass and 0.7 for the complexity factor. With such a move either way, of the farther valleys too, or with none, the conductivity mass is estimated at 0.076 to 0.24 mₑ in whichever direction is then lightest, and 0.080 to 0.28 in the heaviest.", "By our limits, HSE06 was made self-consistent on a thinned k-mesh here. In our tests such a mesh left light masses up to 7% off where the direct gap was under 0.8 eV.", "The least direct gap is only 0.15 eV. Light masses often go nearly as that gap, and then share HSE06's error in it. Their mean at 300 K can be well above the mass at the edge itself.", "Holes at 300 K, from the DFT code's levels in HSE06, with spin–orbit coupling. The sums are on a k-mesh of 8,000 points, which is filled where there are carriers. HSE06's levels were found at 71 distinct points, and give a gap of 0.14 eV. The holes lie in one valley at Γ.", "Over all their valleys, the conductivity mass is 0.42 mₑ in the ab plane and 0.50 along c, with a harmonic mean of 0.44. The density-of-states mass is 0.29 mₑ, and so the complexity factor is 0.5, which is that mass over the conductivity mass's harmonic mean in all three directions, both unrounded, to the power 3/2. Among the calculated states within 0.1 eV of the edge, the next band lies at least 0.07 eV lower at the same wavevector.", "The least direct gap is only 0.14 eV. Light masses often go nearly as that gap, and then share HSE06's error in it. Their mean at 300 K can be well above the mass at the edge itself."], "on_the_method": {"known_error": "We have no test on so narrow a gap, and in our tests on 15 crystals without moments and with gaps over 1 eV, HSE06's electron masses were typically 10% from the measured ones, while holes' are less sure."}}, "run_times": {"this_property": ["HSE06 single point with band energies, 3 runs (8 atoms, 75 k-points): from 74 s (bands at 2 k-points) to 90 s (bands at 3 k-points) on 16 vCPUs (AMD EPYC), summing to 4.0 min.", "HSE06 single point (8 atoms, 75 k-points): 51 s on 16 vCPUs (AMD EPYC).", "r²SCAN single point with band energies, 2 runs (8 atoms, 32 k-points): 46 s (bands at 51 k-points) and 48 s (bands at 52 k-points) on 4 vCPUs (Intel Xeon).", "HSE06+SOC single point with band energies, 92 runs (8 atoms, 32 k-points): from 3.1 min (bands at 1 k-point) to 24 min (bands at 10 k-points) on 16 vCPUs, summing to 17 h.", "Together these used 281 vCPU-hours."]}}